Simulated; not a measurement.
{"formula": "Sn3AsP2", "space_group": "I4/mmm", "property": "Mössbauer parameters", "of": {"nucleus": "119Sn"}, "method": {"name": "r²SCAN", "program": "dft", "known_error": "In our tests its isomer shifts missed 27 measured ones by 0.12 mm/s on average, and its splittings were typically a quarter off, and too large for tin(II)."}, "notes": ["The parameters are for atoms at rest. Velocities are for the γ ray of 23.87 keV. The splitting has the sign of eQVzz, for the excited level's tabulated quadrupole moment Q of −132 mb (Stone, IAEA, INDC(NDS)-0833, 2021). A site's number counts its element's sites in the structure's order.", "The isomer shift is against CaSnO₃ or SnO₂, from the density at the nucleus by a straight line that is fitted to the measured shifts of 27 sites. How well it ranks similar crystals hasn't been tested.", "Spin–orbit coupling is left out, which can move the gradients at and beside Sn. In our tests it moved some heavy elements' by next to nothing, and Bi's in Bi₂Se₃ by over half."], "structure": {"cell": {"a": 3.97, "c": 16.899}, "sites": [["Sn", "2a", 0, 0, 0], ["Sn", "4e", 0, 0, 0.3296], ["As", "2b", 0, 0, 0.5], ["P", "4e", 0, 0, 0.167]], "relaxed_in": "r²SCAN", "starting_structure": "a calculated one from the Alexandria database"}, "values": {"sites": {"Sn1": {"isomer_shift_mm_per_s": 2.47, "quadrupole_splitting_mm_per_s": -0.3, "Vzz_1e21_V_per_m2": 3.57, "asymmetry": 0, "Vzz_axis": "along c (towards a neighbouring P)"}, "Sn2": {"isomer_shift_mm_per_s": 2.47, "quadrupole_splitting_mm_per_s": 0.12, "Vzz_1e21_V_per_m2": -1.43, "asymmetry": 0, "Vzz_axis": "along c (along its bonds to As and P)"}}, "mean_isomer_shift_mm_per_s": 2.47}, "ground_state": {"method": "r²SCAN", "program": "dft", "energy_above_hull_meV_per_atom": 55, "magnetic_order": "none"}, "notes_on_the_results": {"notes": ["At Sn2, a coarser mesh of k-points changes the quadrupole splitting by 0.01 mm/s.", "By Löwdin's projections, Sn1's valence shell holds 1.53 s and 2.11 p electrons, of which the p orbital along the axis of Vzz holds 0.69 electrons, and the two across it 0.71 each on average; Sn2's valence shell holds 1.55 s and 2.07 p electrons, of which the p orbital along the axis of Vzz holds 0.70 electrons, and the two across it 0.69 each on average. These counts move charge from anions to cations, so they compare only between sites with like neighbours, and to about 0.03 electron. In our tests an imbalance of under 0.2 electron followed the gradient poorly. In a few test crystals an s electron was worth about +3.6 mm/s of shift, and a p electron −0.4."]}, "run_times": {"this_property": ["r²SCAN single point with electric field gradients (6 atoms, 3,087 k-points): 9 s on 16 vCPUs (AMD EPYC).", "r²SCAN single point with electric field gradients (6 atoms, 1,600 k-points): 19 s on 4 vCPUs (AMD EPYC).", "r²SCAN single point (6 atoms, 675 k-points): 10 s on 4 vCPUs (AMD EPYC).", "Together these used 4.3 vCPU-minutes."]}}